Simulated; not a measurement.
{"formula": "Cu6OF11", "space_group": "P1", "property": "a calculation that gave no result", "of": {"calculation": "a fit to the energies of spin orders", "settings": {"transition": "Curie"}}, "method": {"name": "a fit to the energies of spin orders, for the crystal as relaxed in r²SCAN", "program": "The DFT code for the ground state"}, "notes": ["The remaining notes are on the crystal's structure and ground state.", "r²SCAN can choose the wrong magnetic order, or give one to a crystal that really has none."], "caution": "The crystal's structure or ground state is in some doubt; see the notes after the results.", "structure": {"cell": {"a": 4.556, "b": 4.553, "c": 9.775, "alpha": 89.25, "beta": 83.42, "gamma": 88.6}, "sites": [["Cu", "1a", 0, 0, 0], ["Cu", "1a", -0.0008, 0.9961, 0.3429], ["Cu", "1a", 0.4613, 0.5301, 0.4944], ["Cu", "1a", 0.4943, 0.495, 0.8278], ["Cu", "1a", 0.5017, 0.4969, 0.1662], ["Cu", "1a", 0.9957, 0.9961, 0.6551], ["O", "1a", 0.1879, 0.8314, 0.498], ["F", "1a", 0.2067, 0.8048, 0.8449], ["F", "1a", 0.2086, 0.8015, 0.1845], ["F", "1a", 0.2635, 0.3248, 0.6472], ["F", "1a", 0.2794, 0.3012, 0.3145], ["F", "1a", 0.2887, 0.2987, 0.9854], ["F", "1a", 0.699, 0.6984, 0.6758], ["F", "1a", 0.6982, 0.7156, 0.344], ["F", "1a", 0.714, 0.6984, 0.0159], ["F", "1a", 0.7583, 0.223, 0.4778], ["F", "1a", 0.7849, 0.1893, 0.8152], ["F", "1a", 0.7992, 0.193, 0.1612]], "relaxed_in": "r²SCAN", "starting_structure": "a calculated one from the Materials Project"}, "ground_state": {"method": "r²SCAN", "program": "dft", "energy_above_hull_meV_per_atom": 39, "magnetic_order": "ferrimagnetic", "kind_of_order_is_decided_in_this_method": false}, "notes_on_the_results": {"notes": ["The calculation in r²SCAN gave no ordering temperature. The couplings were to be fitted to the energies of collinear orders. 13 runs were made, in cells of up to 18 atoms, of which 6 are left out, for moments that changed their sizes or directions. The k-meshes have 100 points. That leaves too few to fix the couplings, so there are no values. Spins that turn over or change size with their order don't follow a Heisenberg model.", "The remaining notes are on the crystal's structure and ground state.", "The magnetic order is undecided, since the lowest states are too close to rank with confidence.", "Without a U, the gap in r²SCAN of a compound with moments on an open d shell can be several times too narrow."]}, "run_times": {"this_calculation": ["r²SCAN single point, 13 runs (18 atoms, 100 k-points, spin-polarised): 14 to 33 s each on 16 vCPUs (AMD EPYC), summing to 5.5 min."]}}